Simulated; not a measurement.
{"formula": "YHg2", "space_group": "P6/mmm", "property": "electric field gradients and quadrupole couplings", "method": {"name": "r²SCAN", "program": "dft", "known_error": "These runs use the DFT code's usual PAW data, as the ground state did."}, "notes": ["The gradients are for atoms at rest. Vzz is the tensor's principal value of largest size. A coupling is the size of eQVzz/h, for the isotope's tabulated quadrupole moment Q (Stone, IAEA, INDC(NDS)-0833, 2021).", "Spin–orbit coupling is left out, which can move the gradients at and beside Hg. In our tests it moved some heavy elements' by next to nothing, and Bi's in Bi₂Se₃ by over half.", "We haven't compared a gradient at Hg with measurement, so the known error doesn't cover it.", "The gradients are those of the magnetic state, whose order, uneven filling of the orbitals or slight distortion can give a site a gradient or an asymmetry that the structure's symmetry forbids. Where it makes a site's atoms differ, the largest is given. An NQR line leaves out the hyperfine field of that order, which would split it."], "caution": "Some of these results are doubtful; see the notes after them.", "values": {"sites": {"Y": {"Vzz_1e21_V_per_m2": -2.23, "asymmetry": 0.0}, "Hg": {"Vzz_1e21_V_per_m2": 32.9, "asymmetry": 0.0, "Vzz_axis": "along c", "isotope": "201Hg", "quadrupole_coupling_size_MHz": 308, "highest_NQR_line_MHz": 154}}}, "structure": {"cell": {"a": 4.867, "c": 3.487}, "sites": [["Y", "1a", 0, 0, 0], ["Hg", "2d", "1/3", "2/3", 0.5]], "relaxed_in": "r²SCAN", "starting_structure": "a measured one from the Crystallography Open Database"}, "ground_state": {"method": "r²SCAN", "program": "dft", "energy_above_hull_meV_per_atom": 8, "magnetic_order": "ferromagnetic"}, "notes_on_the_results": {"notes": ["At Y, a coarser mesh of k-points may change the gradient by up to a quarter, or by 0.04 × 10²¹ V/m² where it is small.", "The remaining notes are on the crystal's structure and ground state.", "Learned potentials relaxed some other structures of this formula and put them higher, and DFT didn't calculate them, so one may still be lower.", "DFT often gives a metal weak moments that the real one lacks, so this one's may not be real."]}, "run_times": {"this_property": ["r²SCAN single point with electric field gradients (3 atoms, 16,928 k-points, spin-polarised): 28 s on 16 vCPUs (Intel Xeon).", "r²SCAN single point with electric field gradients on a coarser k-mesh as a check (3 atoms, 6,647 k-points, spin-polarised): 64 s on 4 vCPUs (Intel Xeon).", "Together these used 12 vCPU-minutes."]}}